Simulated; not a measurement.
{"series": "Protons in whole cells of amorphous oxides with In:Ga:M = 1:1:1", "what_changes": "the cation M, with the O that keeps every cation fully oxidised, and the cells' size and rate of cooling where the members' names differ in them. Size alone can do as much as a cation, since In-rich cells of 60 metal atoms quenched 2 to 3% denser than those of 72. Films of In, Ga and Zn alone, but for In₂O₃ in its smaller cells, were quenched by another version of the learned potential", "about": "These values are gathered from the members' own records, and the series may have further members that aren't given here. A pair of members is compared in the methods that have both. The methods disagree on it if two put it in opposite orders, each by more than any stated margin, and it's otherwise too close to tell if one is within that margin. Signs are counted likewise. A percentage is null where the mean size is within the margin. Agreement between methods doesn't show that they're right.", "quantities": [{"quantity": "the mean over cells of the level (+1/−1) between a cell's lowest forms, with H⁻ alone at −1, from the conduction edge, in eV", "methods_and_checks": [{"for": ["In:Ga:Mg = 1:1:1, in cells of 154 atoms, cooled at 30 K/ps"], "about": "Plane-wave PAW DFT, in periodic amorphous cells of 52 to 72 metal atoms that a learned potential quenched and r²SCAN relaxed. r²SCAN found the structures, and the hybrids are single points there. DD-PBE0 has 1/ε∞ of exact exchange, and HISS is a double range-separated hybrid. \"HSE06, relaxed\" is no single point, but has each structure converged again in HSE06. The hybrids ran only at each cell's weightiest sites and saddles, of which there are mostly 10 to 25. The film wasn't annealed about the proton. At −1, H may be H⁻ on metal, or a hydroxyl beside two electrons that metals trap, which in In–Ga–Zn oxides is usually the lower. The methods share their cells, so they can agree on a difference that is only the cells' scatter, and the margin is only about one standard error of a difference. A formation energy has the Fermi level at the same method's conduction edge, with the atoms at rest, counts O from ½O₂ and H from ½H₂, and has Kumagai and Oba's correction for a charge's images, as the mean over the cell's converged structures at that charge. The level is the Fermi level at which the lowest forms that were found at the two charges tie, wherever they lie in the cell. It's counted from that edge, so one in the gap is negative. Nothing that this method gives for defects in this film has been checked against measurements. Against six measured amorphous oxides with Sn or Mg, HSE06's gaps were on average 31% too narrow, and HISS's and DD-PBE0's 12 and 15% off (root mean squares). What follows is of the same method in oxides of In, Ga and Zn alone. We found no measured thermodynamic level or formation energy of this defect in an amorphous film, so those and their trends with composition are unchecked. r²SCAN and HSE06 make H a shallow donor in crystalline ZnO, In₂O₃ and β-Ga₂O₃, as H or muonium is observed to be, while DD-PBE0 and HISS put its (+1/−1) level 0.3 eV under β-Ga₂O₃'s conduction edge. In dense amorphous InGaZnO₄ each method makes the lowest H⁺ stabler than the lowest H⁻ up to the conduction edge, in all eight cells, and in HSE06 no neutral atom was stable at any of 58 sites, as measured carriers and muons imply. A hydroxyl beside two trapped electrons, which was searched after that check, is stabler than the cell's lowest H⁺ at the edge in one of them in DD-PBE0 and HISS, and in none in r²SCAN or HSE06. With no bar set, H⁻'s filled level there (at the 50 or so sites where it stood out from the valence band) was on average 27% shallower in HSE06 than a measured state that grows with H but may be OH's, and 3 to 6% deeper in HISS and DD-PBE0. Five of hydrogen's harmonic wavenumbers in crystalline ZnO and In₂O₃ were 5.3% from measured ones in r²SCAN (root mean square, with the stretches' anharmonicity taken out), which just misses our bar of 5%. HSE06's gap of amorphous InGaZnO₄ is 21% under measured ones, and DD-PBE0's and HISS's are 8 to 9% over."}, {"for": ["In:Ga:Zn = 1:1:1, in cells of 168 atoms, cooled at 10 K/ps"], "about": "Plane-wave PAW DFT, in periodic amorphous cells of about 72 metal atoms that a learned potential quenched and r²SCAN relaxed. r²SCAN found the structures, and the hybrids are single points there. DD-PBE0 has 1/ε∞ of exact exchange, and HISS is a double range-separated hybrid. \"HSE06, relaxed\" is no single point, but has each structure converged again in HSE06. The hybrids ran only at each cell's weightiest sites and saddles, of which there are mostly 10 to 25. The film wasn't annealed about the proton. At −1, H may be H⁻ on metal, or a hydroxyl beside two electrons that metals trap, which in In–Ga–Zn oxides is usually the lower. The methods share their cells, so they can agree on a difference that is only the cells' scatter, and the margin is only about one standard error of a difference. A formation energy has the Fermi level at the same method's conduction edge, with the atoms at rest, counts O from ½O₂ and H from ½H₂, and has Kumagai and Oba's correction for a charge's images, as the mean over the cell's converged structures at that charge. The level is the Fermi level at which the lowest forms that were found at the two charges tie, wherever they lie in the cell. It's counted from that edge, so one in the gap is negative. We found no measured thermodynamic level or formation energy of this defect in an amorphous film, so those and their trends with composition are unchecked. r²SCAN and HSE06 make H a shallow donor in crystalline ZnO, In₂O₃ and β-Ga₂O₃, as H or muonium is observed to be, while DD-PBE0 and HISS put its (+1/−1) level 0.3 eV under β-Ga₂O₃'s conduction edge. In dense amorphous InGaZnO₄ each method makes the lowest H⁺ stabler than the lowest H⁻ up to the conduction edge, in all eight cells, and in HSE06 no neutral atom was stable at any of 58 sites, as measured carriers and muons imply. A hydroxyl beside two trapped electrons, which was searched after that check, is stabler than the cell's lowest H⁺ at the edge in one of them in DD-PBE0 and HISS, and in none in r²SCAN or HSE06. With no bar set, H⁻'s filled level there (at the 50 or so sites where it stood out from the valence band) was on average 27% shallower in HSE06 than a measured state that grows with H but may be OH's, and 3 to 6% deeper in HISS and DD-PBE0. Five of hydrogen's harmonic wavenumbers in crystalline ZnO and In₂O₃ were 5.3% from measured ones in r²SCAN (root mean square, with the stretches' anharmonicity taken out), which just misses our bar of 5%. HSE06's gap of amorphous InGaZnO₄ is 21% under measured ones, and DD-PBE0's and HISS's are 8 to 9% over."}], "members": [{"member": "In:Ga:Mg = 1:1:1, in cells of 154 atoms, cooled at 30 K/ps", "note": "6 cells have it, and the standard error is about 0.06.", "r²SCAN": 0.72, "HSE06": 0.6, "DD-PBE0": 0.12, "HISS": 0.27, "HSE06, relaxed": 0.56}, {"member": "In:Ga:Zn = 1:1:1, in cells of 168 atoms, cooled at 10 K/ps", "note": "8 cells have it, and the standard error is about 0.03.", "r²SCAN": 1.0, "HSE06": 0.84, "DD-PBE0": 0.44, "HISS": 0.48, "HSE06, relaxed": 0.81}], "agreement": {"margin": 0.08, "all methods": {"on_each_member's_sign": {"agree": 2, "disagree": 0}, "on_each_pair's_order": {"agree": 1, "disagree": 0}}, "HSE06 against r²SCAN": {"on_each_member's_sign": {"agree": 2, "disagree": 0}, "on_each_pair's_order": {"agree": 1, "disagree": 0}, "mean_difference": -0.14, "mean_absolute_difference_as_percent_of_the_mean_size": 16.3, "mean_absolute_difference_in_changes_between_members_as_percent_of_their_mean_size": 14.3}, "DD-PBE0 against r²SCAN": {"on_each_member's_sign": {"agree": 2, "disagree": 0}, "on_each_pair's_order": {"agree": 1, "disagree": 0}, "mean_difference": -0.58, "mean_absolute_difference_as_percent_of_the_mean_size": 67.4, "mean_absolute_difference_in_changes_between_members_as_percent_of_their_mean_size": 14.3}, "HISS against r²SCAN": {"on_each_member's_sign": {"agree": 2, "disagree": 0}, "on_each_pair's_order": {"agree": 1, "disagree": 0}, "mean_difference": -0.485, "mean_absolute_difference_as_percent_of_the_mean_size": 56.4, "mean_absolute_difference_in_changes_between_members_as_percent_of_their_mean_size": 25.0}, "HSE06, relaxed against r²SCAN": {"on_each_member's_sign": {"agree": 2, "disagree": 0}, "on_each_pair's_order": {"agree": 1, "disagree": 0}, "mean_difference": -0.175, "mean_absolute_difference_as_percent_of_the_mean_size": 20.3, "mean_absolute_difference_in_changes_between_members_as_percent_of_their_mean_size": 10.7}}}, {"quantity": "the mean over cells of the level (+1/−1) between a cell's lowest forms, with the lower of H⁻ and a hydroxyl beside two trapped electrons, from the conduction edge, in eV", "methods_and_checks": [{"for": ["In:Ga:Mg = 1:1:1, in cells of 154 atoms, cooled at 30 K/ps"], "about": "Plane-wave PAW DFT, in periodic amorphous cells of 52 to 72 metal atoms that a learned potential quenched and r²SCAN relaxed. r²SCAN found the structures, and the hybrids are single points there. DD-PBE0 has 1/ε∞ of exact exchange, and HISS is a double range-separated hybrid. \"HSE06, relaxed\" is no single point, but has each structure converged again in HSE06. The hybrids ran only at each cell's weightiest sites and saddles, of which there are mostly 10 to 25. The film wasn't annealed about the proton. At −1, H may be H⁻ on metal, or a hydroxyl beside two electrons that metals trap, which in In–Ga–Zn oxides is usually the lower. The methods share their cells, so they can agree on a difference that is only the cells' scatter, and the margin is only about one standard error of a difference. A formation energy has the Fermi level at the same method's conduction edge, with the atoms at rest, counts O from ½O₂ and H from ½H₂, and has Kumagai and Oba's correction for a charge's images, as the mean over the cell's converged structures at that charge. The level is the Fermi level at which the lowest forms that were found at the two charges tie, wherever they lie in the cell. It's counted from that edge, so one in the gap is negative. At −1, H was also searched throughout the cell as a hydroxyl beside two electrons that metals trap, mostly by drawing two metals together as the O between them made way, or by making room for a lone pair on any Sn, Sb or Ge. That search was at (¼, ¼, ¼), and passed over any form whose undoing left the glass itself lower. Each such form has its own correction for images. It had no hops, so how fast it arises is unknown. Nothing that this method gives for defects in this film has been checked against measurements. Against six measured amorphous oxides with Sn or Mg, HSE06's gaps were on average 31% too narrow, and HISS's and DD-PBE0's 12 and 15% off (root mean squares). What follows is of the same method in oxides of In, Ga and Zn alone. We found no measured thermodynamic level or formation energy of this defect in an amorphous film, so those and their trends with composition are unchecked. r²SCAN and HSE06 make H a shallow donor in crystalline ZnO, In₂O₃ and β-Ga₂O₃, as H or muonium is observed to be, while DD-PBE0 and HISS put its (+1/−1) level 0.3 eV under β-Ga₂O₃'s conduction edge. In dense amorphous InGaZnO₄ each method makes the lowest H⁺ stabler than the lowest H⁻ up to the conduction edge, in all eight cells, and in HSE06 no neutral atom was stable at any of 58 sites, as measured carriers and muons imply. A hydroxyl beside two trapped electrons, which was searched after that check, is stabler than the cell's lowest H⁺ at the edge in one of them in DD-PBE0 and HISS, and in none in r²SCAN or HSE06. With no bar set, H⁻'s filled level there (at the 50 or so sites where it stood out from the valence band) was on average 27% shallower in HSE06 than a measured state that grows with H but may be OH's, and 3 to 6% deeper in HISS and DD-PBE0. Five of hydrogen's harmonic wavenumbers in crystalline ZnO and In₂O₃ were 5.3% from measured ones in r²SCAN (root mean square, with the stretches' anharmonicity taken out), which just misses our bar of 5%. HSE06's gap of amorphous InGaZnO₄ is 21% under measured ones, and DD-PBE0's and HISS's are 8 to 9% over."}, {"for": ["In:Ga:Zn = 1:1:1, in cells of 168 atoms, cooled at 10 K/ps"], "about": "Plane-wave PAW DFT, in periodic amorphous cells of about 72 metal atoms that a learned potential quenched and r²SCAN relaxed. r²SCAN found the structures, and the hybrids are single points there. DD-PBE0 has 1/ε∞ of exact exchange, and HISS is a double range-separated hybrid. \"HSE06, relaxed\" is no single point, but has each structure converged again in HSE06. The hybrids ran only at each cell's weightiest sites and saddles, of which there are mostly 10 to 25. The film wasn't annealed about the proton. At −1, H may be H⁻ on metal, or a hydroxyl beside two electrons that metals trap, which in In–Ga–Zn oxides is usually the lower. The methods share their cells, so they can agree on a difference that is only the cells' scatter, and the margin is only about one standard error of a difference. A formation energy has the Fermi level at the same method's conduction edge, with the atoms at rest, counts O from ½O₂ and H from ½H₂, and has Kumagai and Oba's correction for a charge's images, as the mean over the cell's converged structures at that charge. The level is the Fermi level at which the lowest forms that were found at the two charges tie, wherever they lie in the cell. It's counted from that edge, so one in the gap is negative. At −1, H was also searched throughout the cell as a hydroxyl beside two electrons that metals trap, mostly by drawing two metals together as the O between them made way. That search was at (¼, ¼, ¼), and passed over any form whose undoing left the glass itself lower. Each such form has its own correction for images. It had no hops, so how fast it arises is unknown. We found no measured thermodynamic level or formation energy of this defect in an amorphous film, so those and their trends with composition are unchecked. r²SCAN and HSE06 make H a shallow donor in crystalline ZnO, In₂O₃ and β-Ga₂O₃, as H or muonium is observed to be, while DD-PBE0 and HISS put its (+1/−1) level 0.3 eV under β-Ga₂O₃'s conduction edge. In dense amorphous InGaZnO₄ each method makes the lowest H⁺ stabler than the lowest H⁻ up to the conduction edge, in all eight cells, and in HSE06 no neutral atom was stable at any of 58 sites, as measured carriers and muons imply. A hydroxyl beside two trapped electrons, which was searched after that check, is stabler than the cell's lowest H⁺ at the edge in one of them in DD-PBE0 and HISS, and in none in r²SCAN or HSE06. With no bar set, H⁻'s filled level there (at the 50 or so sites where it stood out from the valence band) was on average 27% shallower in HSE06 than a measured state that grows with H but may be OH's, and 3 to 6% deeper in HISS and DD-PBE0. Five of hydrogen's harmonic wavenumbers in crystalline ZnO and In₂O₃ were 5.3% from measured ones in r²SCAN (root mean square, with the stretches' anharmonicity taken out), which just misses our bar of 5%. HSE06's gap of amorphous InGaZnO₄ is 21% under measured ones, and DD-PBE0's and HISS's are 8 to 9% over."}], "members": [{"member": "In:Ga:Mg = 1:1:1, in cells of 154 atoms, cooled at 30 K/ps", "note": "6 cells have it, and the standard error is about 0.08.", "r²SCAN": 0.36, "HSE06": 0.19, "DD-PBE0": -0.27, "HISS": -0.06, "HSE06, relaxed": 0.14}, {"member": "In:Ga:Zn = 1:1:1, in cells of 168 atoms, cooled at 10 K/ps", "note": "8 cells have it, and the standard error is about 0.06. In 4 of those cells it rests on a trap that is shallow in r²SCAN, and half or more of such forms ionised in a larger cell.", "r²SCAN": 0.76, "HSE06": 0.56, "DD-PBE0": 0.17, "HISS": 0.27, "HSE06, relaxed": 0.53}], "agreement": {"margin": 0.11, "all methods": {"on_each_member's_sign": {"agree": 1, "disagree": 1}, "on_each_pair's_order": {"agree": 1, "disagree": 0}}, "HSE06 against r²SCAN": {"on_each_member's_sign": {"agree": 2, "disagree": 0}, "on_each_pair's_order": {"agree": 1, "disagree": 0}, "mean_difference": -0.185, "mean_absolute_difference_as_percent_of_the_mean_size": 33.0, "mean_absolute_difference_in_changes_between_members_as_percent_of_their_mean_size": 7.5}, "DD-PBE0 against r²SCAN": {"on_each_member's_sign": {"agree": 1, "disagree": 1}, "on_each_pair's_order": {"agree": 1, "disagree": 0}, "mean_difference": -0.61, "mean_absolute_difference_as_percent_of_the_mean_size": 108.9, "mean_absolute_difference_in_changes_between_members_as_percent_of_their_mean_size": 10.0}, "HISS against r²SCAN": {"on_each_member's_sign": {"agree": 1, "disagree": 0, "too_close_to_tell": 1}, "on_each_pair's_order": {"agree": 1, "disagree": 0}, "mean_difference": -0.455, "mean_absolute_difference_as_percent_of_the_mean_size": 81.2, "mean_absolute_difference_in_changes_between_members_as_percent_of_their_mean_size": 17.5}, "HSE06, relaxed against r²SCAN": {"on_each_member's_sign": {"agree": 2, "disagree": 0}, "on_each_pair's_order": {"agree": 1, "disagree": 0}, "mean_difference": -0.225, "mean_absolute_difference_as_percent_of_the_mean_size": 40.2, "mean_absolute_difference_in_changes_between_members_as_percent_of_their_mean_size": 2.5}}}, {"quantity": "the mean over cells of a cell's lowest formation energy at charge +1, with the Fermi level at the conduction edge, in eV", "methods_and_checks": [{"for": ["In:Ga:Mg = 1:1:1, in cells of 154 atoms, cooled at 30 K/ps"], "about": "Plane-wave PAW DFT, in periodic amorphous cells of 52 to 72 metal atoms that a learned potential quenched and r²SCAN relaxed. r²SCAN found the structures, and the hybrids are single points there. DD-PBE0 has 1/ε∞ of exact exchange, and HISS is a double range-separated hybrid. \"HSE06, relaxed\" is no single point, but has each structure converged again in HSE06. The hybrids ran only at each cell's weightiest sites and saddles, of which there are mostly 10 to 25. The film wasn't annealed about the proton. At −1, H may be H⁻ on metal, or a hydroxyl beside two electrons that metals trap, which in In–Ga–Zn oxides is usually the lower. The methods share their cells, so they can agree on a difference that is only the cells' scatter, and the margin is only about one standard error of a difference. A formation energy has the Fermi level at the same method's conduction edge, with the atoms at rest, counts O from ½O₂ and H from ½H₂, and has Kumagai and Oba's correction for a charge's images, as the mean over the cell's converged structures at that charge. The level is the Fermi level at which the lowest forms that were found at the two charges tie, wherever they lie in the cell. It's counted from that edge, so one in the gap is negative. Nothing that this method gives for defects in this film has been checked against measurements. Against six measured amorphous oxides with Sn or Mg, HSE06's gaps were on average 31% too narrow, and HISS's and DD-PBE0's 12 and 15% off (root mean squares). What follows is of the same method in oxides of In, Ga and Zn alone. We found no measured thermodynamic level or formation energy of this defect in an amorphous film, so those and their trends with composition are unchecked. r²SCAN and HSE06 make H a shallow donor in crystalline ZnO, In₂O₃ and β-Ga₂O₃, as H or muonium is observed to be, while DD-PBE0 and HISS put its (+1/−1) level 0.3 eV under β-Ga₂O₃'s conduction edge. In dense amorphous InGaZnO₄ each method makes the lowest H⁺ stabler than the lowest H⁻ up to the conduction edge, in all eight cells, and in HSE06 no neutral atom was stable at any of 58 sites, as measured carriers and muons imply. A hydroxyl beside two trapped electrons, which was searched after that check, is stabler than the cell's lowest H⁺ at the edge in one of them in DD-PBE0 and HISS, and in none in r²SCAN or HSE06. With no bar set, H⁻'s filled level there (at the 50 or so sites where it stood out from the valence band) was on average 27% shallower in HSE06 than a measured state that grows with H but may be OH's, and 3 to 6% deeper in HISS and DD-PBE0. Five of hydrogen's harmonic wavenumbers in crystalline ZnO and In₂O₃ were 5.3% from measured ones in r²SCAN (root mean square, with the stretches' anharmonicity taken out), which just misses our bar of 5%. HSE06's gap of amorphous InGaZnO₄ is 21% under measured ones, and DD-PBE0's and HISS's are 8 to 9% over."}, {"for": ["In:Ga:Zn = 1:1:1, in cells of 168 atoms, cooled at 10 K/ps"], "about": "Plane-wave PAW DFT, in periodic amorphous cells of about 72 metal atoms that a learned potential quenched and r²SCAN relaxed. r²SCAN found the structures, and the hybrids are single points there. DD-PBE0 has 1/ε∞ of exact exchange, and HISS is a double range-separated hybrid. \"HSE06, relaxed\" is no single point, but has each structure converged again in HSE06. The hybrids ran only at each cell's weightiest sites and saddles, of which there are mostly 10 to 25. The film wasn't annealed about the proton. At −1, H may be H⁻ on metal, or a hydroxyl beside two electrons that metals trap, which in In–Ga–Zn oxides is usually the lower. The methods share their cells, so they can agree on a difference that is only the cells' scatter, and the margin is only about one standard error of a difference. A formation energy has the Fermi level at the same method's conduction edge, with the atoms at rest, counts O from ½O₂ and H from ½H₂, and has Kumagai and Oba's correction for a charge's images, as the mean over the cell's converged structures at that charge. The level is the Fermi level at which the lowest forms that were found at the two charges tie, wherever they lie in the cell. It's counted from that edge, so one in the gap is negative. We found no measured thermodynamic level or formation energy of this defect in an amorphous film, so those and their trends with composition are unchecked. r²SCAN and HSE06 make H a shallow donor in crystalline ZnO, In₂O₃ and β-Ga₂O₃, as H or muonium is observed to be, while DD-PBE0 and HISS put its (+1/−1) level 0.3 eV under β-Ga₂O₃'s conduction edge. In dense amorphous InGaZnO₄ each method makes the lowest H⁺ stabler than the lowest H⁻ up to the conduction edge, in all eight cells, and in HSE06 no neutral atom was stable at any of 58 sites, as measured carriers and muons imply. A hydroxyl beside two trapped electrons, which was searched after that check, is stabler than the cell's lowest H⁺ at the edge in one of them in DD-PBE0 and HISS, and in none in r²SCAN or HSE06. With no bar set, H⁻'s filled level there (at the 50 or so sites where it stood out from the valence band) was on average 27% shallower in HSE06 than a measured state that grows with H but may be OH's, and 3 to 6% deeper in HISS and DD-PBE0. Five of hydrogen's harmonic wavenumbers in crystalline ZnO and In₂O₃ were 5.3% from measured ones in r²SCAN (root mean square, with the stretches' anharmonicity taken out), which just misses our bar of 5%. HSE06's gap of amorphous InGaZnO₄ is 21% under measured ones, and DD-PBE0's and HISS's are 8 to 9% over."}], "members": [{"member": "In:Ga:Mg = 1:1:1, in cells of 154 atoms, cooled at 30 K/ps", "note": "6 cells have it, and the standard error is about 0.10.", "r²SCAN": -0.88, "HSE06": -0.77, "DD-PBE0": -0.31, "HISS": -0.5, "HSE06, relaxed": -0.73}, {"member": "In:Ga:Zn = 1:1:1, in cells of 168 atoms, cooled at 10 K/ps", "note": "8 cells have it, and the standard error is about 0.05.", "r²SCAN": -1.23, "HSE06": -1.07, "DD-PBE0": -0.68, "HISS": -0.78, "HSE06, relaxed": -1.03}], "agreement": {"margin": 0.14, "all methods": {"on_each_member's_sign": {"agree": 2, "disagree": 0}, "on_each_pair's_order": {"agree": 1, "disagree": 0}}, "HSE06 against r²SCAN": {"on_each_member's_sign": {"agree": 2, "disagree": 0}, "on_each_pair's_order": {"agree": 1, "disagree": 0}, "mean_difference": 0.135, "mean_absolute_difference_as_percent_of_the_mean_size": 12.8, "mean_absolute_difference_in_changes_between_members_as_percent_of_their_mean_size": 14.3}, "DD-PBE0 against r²SCAN": {"on_each_member's_sign": {"agree": 2, "disagree": 0}, "on_each_pair's_order": {"agree": 1, "disagree": 0}, "mean_difference": 0.56, "mean_absolute_difference_as_percent_of_the_mean_size": 53.1, "mean_absolute_difference_in_changes_between_members_as_percent_of_their_mean_size": 5.7}, "HISS against r²SCAN": {"on_each_member's_sign": {"agree": 2, "disagree": 0}, "on_each_pair's_order": {"agree": 1, "disagree": 0}, "mean_difference": 0.415, "mean_absolute_difference_as_percent_of_the_mean_size": 39.3, "mean_absolute_difference_in_changes_between_members_as_percent_of_their_mean_size": 20.0}, "HSE06, relaxed against r²SCAN": {"on_each_member's_sign": {"agree": 2, "disagree": 0}, "on_each_pair's_order": {"agree": 1, "disagree": 0}, "mean_difference": 0.175, "mean_absolute_difference_as_percent_of_the_mean_size": 16.6, "mean_absolute_difference_in_changes_between_members_as_percent_of_their_mean_size": 14.3}}}, {"quantity": "the mean over cells of a cell's lowest formation energy at charge −1 as H⁻, with the Fermi level at the conduction edge, in eV", "methods_and_checks": [{"for": ["In:Ga:Mg = 1:1:1, in cells of 154 atoms, cooled at 30 K/ps"], "about": "Plane-wave PAW DFT, in periodic amorphous cells of 52 to 72 metal atoms that a learned potential quenched and r²SCAN relaxed. r²SCAN found the structures, and the hybrids are single points there. DD-PBE0 has 1/ε∞ of exact exchange, and HISS is a double range-separated hybrid. \"HSE06, relaxed\" is no single point, but has each structure converged again in HSE06. The hybrids ran only at each cell's weightiest sites and saddles, of which there are mostly 10 to 25. The film wasn't annealed about the proton. At −1, H may be H⁻ on metal, or a hydroxyl beside two electrons that metals trap, which in In–Ga–Zn oxides is usually the lower. The methods share their cells, so they can agree on a difference that is only the cells' scatter, and the margin is only about one standard error of a difference. A formation energy has the Fermi level at the same method's conduction edge, with the atoms at rest, counts O from ½O₂ and H from ½H₂, and has Kumagai and Oba's correction for a charge's images, as the mean over the cell's converged structures at that charge. The level is the Fermi level at which the lowest forms that were found at the two charges tie, wherever they lie in the cell. It's counted from that edge, so one in the gap is negative. Nothing that this method gives for defects in this film has been checked against measurements. Against six measured amorphous oxides with Sn or Mg, HSE06's gaps were on average 31% too narrow, and HISS's and DD-PBE0's 12 and 15% off (root mean squares). What follows is of the same method in oxides of In, Ga and Zn alone. We found no measured thermodynamic level or formation energy of this defect in an amorphous film, so those and their trends with composition are unchecked. r²SCAN and HSE06 make H a shallow donor in crystalline ZnO, In₂O₃ and β-Ga₂O₃, as H or muonium is observed to be, while DD-PBE0 and HISS put its (+1/−1) level 0.3 eV under β-Ga₂O₃'s conduction edge. In dense amorphous InGaZnO₄ each method makes the lowest H⁺ stabler than the lowest H⁻ up to the conduction edge, in all eight cells, and in HSE06 no neutral atom was stable at any of 58 sites, as measured carriers and muons imply. A hydroxyl beside two trapped electrons, which was searched after that check, is stabler than the cell's lowest H⁺ at the edge in one of them in DD-PBE0 and HISS, and in none in r²SCAN or HSE06. With no bar set, H⁻'s filled level there (at the 50 or so sites where it stood out from the valence band) was on average 27% shallower in HSE06 than a measured state that grows with H but may be OH's, and 3 to 6% deeper in HISS and DD-PBE0. Five of hydrogen's harmonic wavenumbers in crystalline ZnO and In₂O₃ were 5.3% from measured ones in r²SCAN (root mean square, with the stretches' anharmonicity taken out), which just misses our bar of 5%. HSE06's gap of amorphous InGaZnO₄ is 21% under measured ones, and DD-PBE0's and HISS's are 8 to 9% over."}, {"for": ["In:Ga:Zn = 1:1:1, in cells of 168 atoms, cooled at 10 K/ps"], "about": "Plane-wave PAW DFT, in periodic amorphous cells of about 72 metal atoms that a learned potential quenched and r²SCAN relaxed. r²SCAN found the structures, and the hybrids are single points there. DD-PBE0 has 1/ε∞ of exact exchange, and HISS is a double range-separated hybrid. \"HSE06, relaxed\" is no single point, but has each structure converged again in HSE06. The hybrids ran only at each cell's weightiest sites and saddles, of which there are mostly 10 to 25. The film wasn't annealed about the proton. At −1, H may be H⁻ on metal, or a hydroxyl beside two electrons that metals trap, which in In–Ga–Zn oxides is usually the lower. The methods share their cells, so they can agree on a difference that is only the cells' scatter, and the margin is only about one standard error of a difference. A formation energy has the Fermi level at the same method's conduction edge, with the atoms at rest, counts O from ½O₂ and H from ½H₂, and has Kumagai and Oba's correction for a charge's images, as the mean over the cell's converged structures at that charge. The level is the Fermi level at which the lowest forms that were found at the two charges tie, wherever they lie in the cell. It's counted from that edge, so one in the gap is negative. We found no measured thermodynamic level or formation energy of this defect in an amorphous film, so those and their trends with composition are unchecked. r²SCAN and HSE06 make H a shallow donor in crystalline ZnO, In₂O₃ and β-Ga₂O₃, as H or muonium is observed to be, while DD-PBE0 and HISS put its (+1/−1) level 0.3 eV under β-Ga₂O₃'s conduction edge. In dense amorphous InGaZnO₄ each method makes the lowest H⁺ stabler than the lowest H⁻ up to the conduction edge, in all eight cells, and in HSE06 no neutral atom was stable at any of 58 sites, as measured carriers and muons imply. A hydroxyl beside two trapped electrons, which was searched after that check, is stabler than the cell's lowest H⁺ at the edge in one of them in DD-PBE0 and HISS, and in none in r²SCAN or HSE06. With no bar set, H⁻'s filled level there (at the 50 or so sites where it stood out from the valence band) was on average 27% shallower in HSE06 than a measured state that grows with H but may be OH's, and 3 to 6% deeper in HISS and DD-PBE0. Five of hydrogen's harmonic wavenumbers in crystalline ZnO and In₂O₃ were 5.3% from measured ones in r²SCAN (root mean square, with the stretches' anharmonicity taken out), which just misses our bar of 5%. HSE06's gap of amorphous InGaZnO₄ is 21% under measured ones, and DD-PBE0's and HISS's are 8 to 9% over."}], "members": [{"member": "In:Ga:Mg = 1:1:1, in cells of 154 atoms, cooled at 30 K/ps", "note": "6 cells have it, and the standard error is about 0.04.", "r²SCAN": 0.56, "HSE06": 0.43, "DD-PBE0": -0.08, "HISS": 0.05, "HSE06, relaxed": 0.39}, {"member": "In:Ga:Zn = 1:1:1, in cells of 168 atoms, cooled at 10 K/ps", "note": "8 cells have it, and the standard error is about 0.06.", "r²SCAN": 0.78, "HSE06": 0.61, "DD-PBE0": 0.19, "HISS": 0.18, "HSE06, relaxed": 0.58}], "agreement": {"margin": 0.09, "all methods": {"on_each_member's_sign": {"agree": 1, "disagree": 0, "too_close_to_tell": 1}, "on_each_pair's_order": {"agree": 1, "disagree": 0}}, "HSE06 against r²SCAN": {"on_each_member's_sign": {"agree": 2, "disagree": 0}, "on_each_pair's_order": {"agree": 1, "disagree": 0}, "mean_difference": -0.15, "mean_absolute_difference_as_percent_of_the_mean_size": 22.4, "mean_absolute_difference_in_changes_between_members_as_percent_of_their_mean_size": 18.2}, "DD-PBE0 against r²SCAN": {"on_each_member's_sign": {"agree": 1, "disagree": 0, "too_close_to_tell": 1}, "on_each_pair's_order": {"agree": 1, "disagree": 0}, "mean_difference": -0.615, "mean_absolute_difference_as_percent_of_the_mean_size": 91.8, "mean_absolute_difference_in_changes_between_members_as_percent_of_their_mean_size": 22.7}, "HISS against r²SCAN": {"on_each_member's_sign": {"agree": 1, "disagree": 0, "too_close_to_tell": 1}, "on_each_pair's_order": {"agree": 1, "disagree": 0}, "mean_difference": -0.555, "mean_absolute_difference_as_percent_of_the_mean_size": 82.8, "mean_absolute_difference_in_changes_between_members_as_percent_of_their_mean_size": 40.9}, "HSE06, relaxed against r²SCAN": {"on_each_member's_sign": {"agree": 2, "disagree": 0}, "on_each_pair's_order": {"agree": 1, "disagree": 0}, "mean_difference": -0.185, "mean_absolute_difference_as_percent_of_the_mean_size": 27.6, "mean_absolute_difference_in_changes_between_members_as_percent_of_their_mean_size": 13.6}}}, {"quantity": "the mean over cells of the long-range barrier at charge +1, in eV", "methods_and_checks": [{"for": ["In:Ga:Mg = 1:1:1, in cells of 154 atoms, cooled at 30 K/ps"], "about": "Plane-wave PAW DFT, in periodic amorphous cells of 52 to 72 metal atoms that a learned potential quenched and r²SCAN relaxed. r²SCAN found the structures, and the hybrids are single points there. DD-PBE0 has 1/ε∞ of exact exchange, and HISS is a double range-separated hybrid. \"HSE06, relaxed\" is no single point, but has each structure converged again in HSE06. The hybrids ran only at each cell's weightiest sites and saddles, of which there are mostly 10 to 25. The film wasn't annealed about the proton. At −1, H may be H⁻ on metal, or a hydroxyl beside two electrons that metals trap, which in In–Ga–Zn oxides is usually the lower. The methods share their cells, so they can agree on a difference that is only the cells' scatter, and the margin is only about one standard error of a difference. D is the diffusivity of one defect of charge +1 on a cell's network of hops, and the barrier is that of the lowest way across it. D at the edge is for the Fermi level at the conduction edge, if the proton freely becomes the cell's lowest hydride or, where that was searched, its lowest hydroxyl beside two trapped electrons, which are assumed not to move. It counts H's own three modes in each. A hydride can in fact hop, which may raise it by several decades where the (+1/−1) level is in the gap, while a lower form at −1 would lower it. Nothing that this method gives for defects in this film has been checked against measurements. Against six measured amorphous oxides with Sn or Mg, HSE06's gaps were on average 31% too narrow, and HISS's and DD-PBE0's 12 and 15% off (root mean squares). What follows is of the same method in oxides of In, Ga and Zn alone. For H⁺ in crystalline In₂O₃, HSE06's diffusivity at 450 °C was 6 times the measured one, within our bar of 30 times, but its activation energy was 44% (0.21 eV) too high, which misses our bar of 25%. In amorphous InGaZnO₄, HSE06's diffusivity (a geometric mean of eight cells) was off from four measured ones by a factor of 12 (from the logarithms' root mean square), within the bar of 30, being about 12 times too low at 100 °C and 19 times too high at 400. Its activation energy was 54% (0.44 eV) over the slope through those four, which misses the bar of 25%, and the other methods' were 46 to 68% over. The search was widened after the first comparison, in which HSE06 had a factor of 14 and 61%. The four are from one study, by way of a later paper's figure, of films rich in H whose ratio we took to be 1:1:1, and don't lie on one line: deuterium's slope up to 200 °C is 0.89 eV, and H's from 300 °C is 1.29. In crystalline ZnO, where we set no bar as measured slopes disagree, HSE06's diffusivity at 300 °C was about 85 times two measured ones, which traps may lower. Models of films' anneals and transistors' drift that were built on like calculations have missed their tests against measurements."}, {"for": ["In:Ga:Zn = 1:1:1, in cells of 168 atoms, cooled at 10 K/ps"], "about": "Plane-wave PAW DFT, in periodic amorphous cells of about 72 metal atoms that a learned potential quenched and r²SCAN relaxed. r²SCAN found the structures, and the hybrids are single points there. DD-PBE0 has 1/ε∞ of exact exchange, and HISS is a double range-separated hybrid. \"HSE06, relaxed\" is no single point, but has each structure converged again in HSE06. The hybrids ran only at each cell's weightiest sites and saddles, of which there are mostly 10 to 25. The film wasn't annealed about the proton. At −1, H may be H⁻ on metal, or a hydroxyl beside two electrons that metals trap, which in In–Ga–Zn oxides is usually the lower. The methods share their cells, so they can agree on a difference that is only the cells' scatter, and the margin is only about one standard error of a difference. D is the diffusivity of one defect of charge +1 on a cell's network of hops, and the barrier is that of the lowest way across it. D at the edge is for the Fermi level at the conduction edge, if the proton freely becomes the cell's lowest hydride or, where that was searched, its lowest hydroxyl beside two trapped electrons, which are assumed not to move. It counts H's own three modes in each. A hydride can in fact hop, which may raise it by several decades where the (+1/−1) level is in the gap, while a lower form at −1 would lower it. For H⁺ in crystalline In₂O₃, HSE06's diffusivity at 450 °C was 6 times the measured one, within our bar of 30 times, but its activation energy was 44% (0.21 eV) too high, which misses our bar of 25%. In amorphous InGaZnO₄, HSE06's diffusivity (a geometric mean of eight cells) was off from four measured ones by a factor of 12 (from the logarithms' root mean square), within the bar of 30, being about 12 times too low at 100 °C and 19 times too high at 400. Its activation energy was 54% (0.44 eV) over the slope through those four, which misses the bar of 25%, and the other methods' were 46 to 68% over. The search was widened after the first comparison, in which HSE06 had a factor of 14 and 61%. The four are from one study, by way of a later paper's figure, of films rich in H whose ratio we took to be 1:1:1, and don't lie on one line: deuterium's slope up to 200 °C is 0.89 eV, and H's from 300 °C is 1.29. In crystalline ZnO, where we set no bar as measured slopes disagree, HSE06's diffusivity at 300 °C was about 85 times two measured ones, which traps may lower. Models of films' anneals and transistors' drift that were built on like calculations have missed their tests against measurements."}], "members": [{"member": "In:Ga:Mg = 1:1:1, in cells of 154 atoms, cooled at 30 K/ps", "note": "6 cells have it, and the standard error is about 0.12.", "r²SCAN": 1.44, "HSE06": 1.48, "DD-PBE0": 1.5, "HISS": 1.54, "HSE06, relaxed": 1.49}, {"member": "In:Ga:Zn = 1:1:1, in cells of 168 atoms, cooled at 10 K/ps", "note": "8 cells have it, and the standard error is about 0.07.", "r²SCAN": 1.28, "HSE06": 1.35, "DD-PBE0": 1.37, "HISS": 1.45, "HSE06, relaxed": 1.35}], "agreement": {"margin": 0.17, "all methods": {"on_each_member's_sign": {"agree": 2, "disagree": 0}, "on_each_pair's_order": {"agree": 0, "disagree": 0, "too_close_to_tell": 1}}, "HSE06 against r²SCAN": {"on_each_member's_sign": {"agree": 2, "disagree": 0}, "on_each_pair's_order": {"agree": 0, "disagree": 0, "too_close_to_tell": 1}, "mean_difference": 0.055, "mean_absolute_difference_as_percent_of_the_mean_size": 4.0, "mean_absolute_difference_in_changes_between_members_as_percent_of_their_mean_size": null}, "DD-PBE0 against r²SCAN": {"on_each_member's_sign": {"agree": 2, "disagree": 0}, "on_each_pair's_order": {"agree": 0, "disagree": 0, "too_close_to_tell": 1}, "mean_difference": 0.075, "mean_absolute_difference_as_percent_of_the_mean_size": 5.5, "mean_absolute_difference_in_changes_between_members_as_percent_of_their_mean_size": null}, "HISS against r²SCAN": {"on_each_member's_sign": {"agree": 2, "disagree": 0}, "on_each_pair's_order": {"agree": 0, "disagree": 0, "too_close_to_tell": 1}, "mean_difference": 0.135, "mean_absolute_difference_as_percent_of_the_mean_size": 9.9, "mean_absolute_difference_in_changes_between_members_as_percent_of_their_mean_size": null}, "HSE06, relaxed against r²SCAN": {"on_each_member's_sign": {"agree": 2, "disagree": 0}, "on_each_pair's_order": {"agree": 0, "disagree": 0, "too_close_to_tell": 1}, "mean_difference": 0.06, "mean_absolute_difference_as_percent_of_the_mean_size": 4.4, "mean_absolute_difference_in_changes_between_members_as_percent_of_their_mean_size": null}}}, {"quantity": "the mean over cells of the formation energy at charge +1 at the top of the lowest way of hops across a cell, with the Fermi level at the conduction edge, in eV", "methods_and_checks": [{"for": ["In:Ga:Mg = 1:1:1, in cells of 154 atoms, cooled at 30 K/ps"], "about": "Plane-wave PAW DFT, in periodic amorphous cells of 52 to 72 metal atoms that a learned potential quenched and r²SCAN relaxed. r²SCAN found the structures, and the hybrids are single points there. DD-PBE0 has 1/ε∞ of exact exchange, and HISS is a double range-separated hybrid. \"HSE06, relaxed\" is no single point, but has each structure converged again in HSE06. The hybrids ran only at each cell's weightiest sites and saddles, of which there are mostly 10 to 25. The film wasn't annealed about the proton. At −1, H may be H⁻ on metal, or a hydroxyl beside two electrons that metals trap, which in In–Ga–Zn oxides is usually the lower. The methods share their cells, so they can agree on a difference that is only the cells' scatter, and the margin is only about one standard error of a difference. A formation energy has the Fermi level at the same method's conduction edge, with the atoms at rest, counts O from ½O₂ and H from ½H₂, and has Kumagai and Oba's correction for a charge's images, as the mean over the cell's converged structures at that charge. The level is the Fermi level at which the lowest forms that were found at the two charges tie, wherever they lie in the cell. It's counted from that edge, so one in the gap is negative. Nothing that this method gives for defects in this film has been checked against measurements. Against six measured amorphous oxides with Sn or Mg, HSE06's gaps were on average 31% too narrow, and HISS's and DD-PBE0's 12 and 15% off (root mean squares). What follows is of the same method in oxides of In, Ga and Zn alone. For H⁺ in crystalline In₂O₃, HSE06's diffusivity at 450 °C was 6 times the measured one, within our bar of 30 times, but its activation energy was 44% (0.21 eV) too high, which misses our bar of 25%. In amorphous InGaZnO₄, HSE06's diffusivity (a geometric mean of eight cells) was off from four measured ones by a factor of 12 (from the logarithms' root mean square), within the bar of 30, being about 12 times too low at 100 °C and 19 times too high at 400. Its activation energy was 54% (0.44 eV) over the slope through those four, which misses the bar of 25%, and the other methods' were 46 to 68% over. The search was widened after the first comparison, in which HSE06 had a factor of 14 and 61%. The four are from one study, by way of a later paper's figure, of films rich in H whose ratio we took to be 1:1:1, and don't lie on one line: deuterium's slope up to 200 °C is 0.89 eV, and H's from 300 °C is 1.29. In crystalline ZnO, where we set no bar as measured slopes disagree, HSE06's diffusivity at 300 °C was about 85 times two measured ones, which traps may lower. Models of films' anneals and transistors' drift that were built on like calculations have missed their tests against measurements."}, {"for": ["In:Ga:Zn = 1:1:1, in cells of 168 atoms, cooled at 10 K/ps"], "about": "Plane-wave PAW DFT, in periodic amorphous cells of about 72 metal atoms that a learned potential quenched and r²SCAN relaxed. r²SCAN found the structures, and the hybrids are single points there. DD-PBE0 has 1/ε∞ of exact exchange, and HISS is a double range-separated hybrid. \"HSE06, relaxed\" is no single point, but has each structure converged again in HSE06. The hybrids ran only at each cell's weightiest sites and saddles, of which there are mostly 10 to 25. The film wasn't annealed about the proton. At −1, H may be H⁻ on metal, or a hydroxyl beside two electrons that metals trap, which in In–Ga–Zn oxides is usually the lower. The methods share their cells, so they can agree on a difference that is only the cells' scatter, and the margin is only about one standard error of a difference. A formation energy has the Fermi level at the same method's conduction edge, with the atoms at rest, counts O from ½O₂ and H from ½H₂, and has Kumagai and Oba's correction for a charge's images, as the mean over the cell's converged structures at that charge. The level is the Fermi level at which the lowest forms that were found at the two charges tie, wherever they lie in the cell. It's counted from that edge, so one in the gap is negative. For H⁺ in crystalline In₂O₃, HSE06's diffusivity at 450 °C was 6 times the measured one, within our bar of 30 times, but its activation energy was 44% (0.21 eV) too high, which misses our bar of 25%. In amorphous InGaZnO₄, HSE06's diffusivity (a geometric mean of eight cells) was off from four measured ones by a factor of 12 (from the logarithms' root mean square), within the bar of 30, being about 12 times too low at 100 °C and 19 times too high at 400. Its activation energy was 54% (0.44 eV) over the slope through those four, which misses the bar of 25%, and the other methods' were 46 to 68% over. The search was widened after the first comparison, in which HSE06 had a factor of 14 and 61%. The four are from one study, by way of a later paper's figure, of films rich in H whose ratio we took to be 1:1:1, and don't lie on one line: deuterium's slope up to 200 °C is 0.89 eV, and H's from 300 °C is 1.29. In crystalline ZnO, where we set no bar as measured slopes disagree, HSE06's diffusivity at 300 °C was about 85 times two measured ones, which traps may lower. Models of films' anneals and transistors' drift that were built on like calculations have missed their tests against measurements."}], "members": [{"member": "In:Ga:Mg = 1:1:1, in cells of 154 atoms, cooled at 30 K/ps", "note": "6 cells have it, and the standard error is about 0.04.", "r²SCAN": 0.56, "HSE06": 0.71, "DD-PBE0": 1.18, "HISS": 1.04, "HSE06, relaxed": 0.75}, {"member": "In:Ga:Zn = 1:1:1, in cells of 168 atoms, cooled at 10 K/ps", "note": "8 cells have it, and the standard error is about 0.03.", "r²SCAN": 0.05, "HSE06": 0.28, "DD-PBE0": 0.69, "HISS": 0.67, "HSE06, relaxed": 0.31}], "agreement": {"margin": 0.06, "all methods": {"on_each_member's_sign": {"agree": 1, "disagree": 0, "too_close_to_tell": 1}, "on_each_pair's_order": {"agree": 1, "disagree": 0}}, "HSE06 against r²SCAN": {"on_each_member's_sign": {"agree": 1, "disagree": 0, "too_close_to_tell": 1}, "on_each_pair's_order": {"agree": 1, "disagree": 0}, "mean_difference": 0.19, "mean_absolute_difference_as_percent_of_the_mean_size": 62.3, "mean_absolute_difference_in_changes_between_members_as_percent_of_their_mean_size": 15.7}, "DD-PBE0 against r²SCAN": {"on_each_member's_sign": {"agree": 1, "disagree": 0, "too_close_to_tell": 1}, "on_each_pair's_order": {"agree": 1, "disagree": 0}, "mean_difference": 0.63, "mean_absolute_difference_as_percent_of_the_mean_size": 206.6, "mean_absolute_difference_in_changes_between_members_as_percent_of_their_mean_size": 3.9}, "HISS against r²SCAN": {"on_each_member's_sign": {"agree": 1, "disagree": 0, "too_close_to_tell": 1}, "on_each_pair's_order": {"agree": 1, "disagree": 0}, "mean_difference": 0.55, "mean_absolute_difference_as_percent_of_the_mean_size": 180.3, "mean_absolute_difference_in_changes_between_members_as_percent_of_their_mean_size": 27.5}, "HSE06, relaxed against r²SCAN": {"on_each_member's_sign": {"agree": 1, "disagree": 0, "too_close_to_tell": 1}, "on_each_pair's_order": {"agree": 1, "disagree": 0}, "mean_difference": 0.225, "mean_absolute_difference_as_percent_of_the_mean_size": 73.8, "mean_absolute_difference_in_changes_between_members_as_percent_of_their_mean_size": 13.7}}}, {"quantity": "the mean over cells of log10 of D, in cm²/s, at 300 °C", "methods_and_checks": [{"for": ["In:Ga:Mg = 1:1:1, in cells of 154 atoms, cooled at 30 K/ps"], "about": "Plane-wave PAW DFT, in periodic amorphous cells of 52 to 72 metal atoms that a learned potential quenched and r²SCAN relaxed. r²SCAN found the structures, and the hybrids are single points there. DD-PBE0 has 1/ε∞ of exact exchange, and HISS is a double range-separated hybrid. \"HSE06, relaxed\" is no single point, but has each structure converged again in HSE06. The hybrids ran only at each cell's weightiest sites and saddles, of which there are mostly 10 to 25. The film wasn't annealed about the proton. At −1, H may be H⁻ on metal, or a hydroxyl beside two electrons that metals trap, which in In–Ga–Zn oxides is usually the lower. The methods share their cells, so they can agree on a difference that is only the cells' scatter, and the margin is only about one standard error of a difference. D is the diffusivity of one defect of charge +1 on a cell's network of hops, and the barrier is that of the lowest way across it. D at the edge is for the Fermi level at the conduction edge, if the proton freely becomes the cell's lowest hydride or, where that was searched, its lowest hydroxyl beside two trapped electrons, which are assumed not to move. It counts H's own three modes in each. A hydride can in fact hop, which may raise it by several decades where the (+1/−1) level is in the gap, while a lower form at −1 would lower it. Nothing that this method gives for defects in this film has been checked against measurements. Against six measured amorphous oxides with Sn or Mg, HSE06's gaps were on average 31% too narrow, and HISS's and DD-PBE0's 12 and 15% off (root mean squares). What follows is of the same method in oxides of In, Ga and Zn alone. For H⁺ in crystalline In₂O₃, HSE06's diffusivity at 450 °C was 6 times the measured one, within our bar of 30 times, but its activation energy was 44% (0.21 eV) too high, which misses our bar of 25%. In amorphous InGaZnO₄, HSE06's diffusivity (a geometric mean of eight cells) was off from four measured ones by a factor of 12 (from the logarithms' root mean square), within the bar of 30, being about 12 times too low at 100 °C and 19 times too high at 400. Its activation energy was 54% (0.44 eV) over the slope through those four, which misses the bar of 25%, and the other methods' were 46 to 68% over. The search was widened after the first comparison, in which HSE06 had a factor of 14 and 61%. The four are from one study, by way of a later paper's figure, of films rich in H whose ratio we took to be 1:1:1, and don't lie on one line: deuterium's slope up to 200 °C is 0.89 eV, and H's from 300 °C is 1.29. In crystalline ZnO, where we set no bar as measured slopes disagree, HSE06's diffusivity at 300 °C was about 85 times two measured ones, which traps may lower. Models of films' anneals and transistors' drift that were built on like calculations have missed their tests against measurements."}, {"for": ["In:Ga:Zn = 1:1:1, in cells of 168 atoms, cooled at 10 K/ps"], "about": "Plane-wave PAW DFT, in periodic amorphous cells of about 72 metal atoms that a learned potential quenched and r²SCAN relaxed. r²SCAN found the structures, and the hybrids are single points there. DD-PBE0 has 1/ε∞ of exact exchange, and HISS is a double range-separated hybrid. \"HSE06, relaxed\" is no single point, but has each structure converged again in HSE06. The hybrids ran only at each cell's weightiest sites and saddles, of which there are mostly 10 to 25. The film wasn't annealed about the proton. At −1, H may be H⁻ on metal, or a hydroxyl beside two electrons that metals trap, which in In–Ga–Zn oxides is usually the lower. The methods share their cells, so they can agree on a difference that is only the cells' scatter, and the margin is only about one standard error of a difference. D is the diffusivity of one defect of charge +1 on a cell's network of hops, and the barrier is that of the lowest way across it. D at the edge is for the Fermi level at the conduction edge, if the proton freely becomes the cell's lowest hydride or, where that was searched, its lowest hydroxyl beside two trapped electrons, which are assumed not to move. It counts H's own three modes in each. A hydride can in fact hop, which may raise it by several decades where the (+1/−1) level is in the gap, while a lower form at −1 would lower it. For H⁺ in crystalline In₂O₃, HSE06's diffusivity at 450 °C was 6 times the measured one, within our bar of 30 times, but its activation energy was 44% (0.21 eV) too high, which misses our bar of 25%. In amorphous InGaZnO₄, HSE06's diffusivity (a geometric mean of eight cells) was off from four measured ones by a factor of 12 (from the logarithms' root mean square), within the bar of 30, being about 12 times too low at 100 °C and 19 times too high at 400. Its activation energy was 54% (0.44 eV) over the slope through those four, which misses the bar of 25%, and the other methods' were 46 to 68% over. The search was widened after the first comparison, in which HSE06 had a factor of 14 and 61%. The four are from one study, by way of a later paper's figure, of films rich in H whose ratio we took to be 1:1:1, and don't lie on one line: deuterium's slope up to 200 °C is 0.89 eV, and H's from 300 °C is 1.29. In crystalline ZnO, where we set no bar as measured slopes disagree, HSE06's diffusivity at 300 °C was about 85 times two measured ones, which traps may lower. Models of films' anneals and transistors' drift that were built on like calculations have missed their tests against measurements."}], "members": [{"member": "In:Ga:Mg = 1:1:1, in cells of 154 atoms, cooled at 30 K/ps", "note": "6 cells have it, and the standard error is about 0.9.", "r²SCAN": -13.1, "HSE06": -13.2, "DD-PBE0": -13.4, "HISS": -13.9, "HSE06, relaxed": -13.2}, {"member": "In:Ga:Zn = 1:1:1, in cells of 168 atoms, cooled at 10 K/ps", "note": "8 cells have it, and the standard error is about 0.5.", "r²SCAN": -12.0, "HSE06": -12.5, "DD-PBE0": -12.6, "HISS": -13.4, "HSE06, relaxed": -12.4}], "agreement": {"margin": 1.22, "all methods": {"on_each_member's_sign": {"agree": 2, "disagree": 0}, "on_each_pair's_order": {"agree": 0, "disagree": 0, "too_close_to_tell": 1}}, "HSE06 against r²SCAN": {"on_each_member's_sign": {"agree": 2, "disagree": 0}, "on_each_pair's_order": {"agree": 0, "disagree": 0, "too_close_to_tell": 1}, "mean_difference": -0.3, "mean_absolute_difference_as_percent_of_the_mean_size": 2.4, "mean_absolute_difference_in_changes_between_members_as_percent_of_their_mean_size": null}, "DD-PBE0 against r²SCAN": {"on_each_member's_sign": {"agree": 2, "disagree": 0}, "on_each_pair's_order": {"agree": 0, "disagree": 0, "too_close_to_tell": 1}, "mean_difference": -0.45, "mean_absolute_difference_as_percent_of_the_mean_size": 3.6, "mean_absolute_difference_in_changes_between_members_as_percent_of_their_mean_size": null}, "HISS against r²SCAN": {"on_each_member's_sign": {"agree": 2, "disagree": 0}, "on_each_pair's_order": {"agree": 0, "disagree": 0, "too_close_to_tell": 1}, "mean_difference": -1.1, "mean_absolute_difference_as_percent_of_the_mean_size": 8.8, "mean_absolute_difference_in_changes_between_members_as_percent_of_their_mean_size": null}, "HSE06, relaxed against r²SCAN": {"on_each_member's_sign": {"agree": 2, "disagree": 0}, "on_each_pair's_order": {"agree": 0, "disagree": 0, "too_close_to_tell": 1}, "mean_difference": -0.25, "mean_absolute_difference_as_percent_of_the_mean_size": 2.0, "mean_absolute_difference_in_changes_between_members_as_percent_of_their_mean_size": null}}}, {"quantity": "the mean over cells of log10 of D at the edge, in cm²/s, at 300 °C", "methods_and_checks": [{"for": ["In:Ga:Mg = 1:1:1, in cells of 154 atoms, cooled at 30 K/ps"], "about": "Plane-wave PAW DFT, in periodic amorphous cells of 52 to 72 metal atoms that a learned potential quenched and r²SCAN relaxed. r²SCAN found the structures, and the hybrids are single points there. DD-PBE0 has 1/ε∞ of exact exchange, and HISS is a double range-separated hybrid. \"HSE06, relaxed\" is no single point, but has each structure converged again in HSE06. The hybrids ran only at each cell's weightiest sites and saddles, of which there are mostly 10 to 25. The film wasn't annealed about the proton. At −1, H may be H⁻ on metal, or a hydroxyl beside two electrons that metals trap, which in In–Ga–Zn oxides is usually the lower. The methods share their cells, so they can agree on a difference that is only the cells' scatter, and the margin is only about one standard error of a difference. D is the diffusivity of one defect of charge +1 on a cell's network of hops, and the barrier is that of the lowest way across it. D at the edge is for the Fermi level at the conduction edge, if the proton freely becomes the cell's lowest hydride or, where that was searched, its lowest hydroxyl beside two trapped electrons, which are assumed not to move. It counts H's own three modes in each. A hydride can in fact hop, which may raise it by several decades where the (+1/−1) level is in the gap, while a lower form at −1 would lower it. Nothing that this method gives for defects in this film has been checked against measurements. Against six measured amorphous oxides with Sn or Mg, HSE06's gaps were on average 31% too narrow, and HISS's and DD-PBE0's 12 and 15% off (root mean squares). What follows is of the same method in oxides of In, Ga and Zn alone. For H⁺ in crystalline In₂O₃, HSE06's diffusivity at 450 °C was 6 times the measured one, within our bar of 30 times, but its activation energy was 44% (0.21 eV) too high, which misses our bar of 25%. In amorphous InGaZnO₄, HSE06's diffusivity (a geometric mean of eight cells) was off from four measured ones by a factor of 12 (from the logarithms' root mean square), within the bar of 30, being about 12 times too low at 100 °C and 19 times too high at 400. Its activation energy was 54% (0.44 eV) over the slope through those four, which misses the bar of 25%, and the other methods' were 46 to 68% over. The search was widened after the first comparison, in which HSE06 had a factor of 14 and 61%. The four are from one study, by way of a later paper's figure, of films rich in H whose ratio we took to be 1:1:1, and don't lie on one line: deuterium's slope up to 200 °C is 0.89 eV, and H's from 300 °C is 1.29. In crystalline ZnO, where we set no bar as measured slopes disagree, HSE06's diffusivity at 300 °C was about 85 times two measured ones, which traps may lower. Models of films' anneals and transistors' drift that were built on like calculations have missed their tests against measurements."}, {"for": ["In:Ga:Zn = 1:1:1, in cells of 168 atoms, cooled at 10 K/ps"], "about": "Plane-wave PAW DFT, in periodic amorphous cells of about 72 metal atoms that a learned potential quenched and r²SCAN relaxed. r²SCAN found the structures, and the hybrids are single points there. DD-PBE0 has 1/ε∞ of exact exchange, and HISS is a double range-separated hybrid. \"HSE06, relaxed\" is no single point, but has each structure converged again in HSE06. The hybrids ran only at each cell's weightiest sites and saddles, of which there are mostly 10 to 25. The film wasn't annealed about the proton. At −1, H may be H⁻ on metal, or a hydroxyl beside two electrons that metals trap, which in In–Ga–Zn oxides is usually the lower. The methods share their cells, so they can agree on a difference that is only the cells' scatter, and the margin is only about one standard error of a difference. D is the diffusivity of one defect of charge +1 on a cell's network of hops, and the barrier is that of the lowest way across it. D at the edge is for the Fermi level at the conduction edge, if the proton freely becomes the cell's lowest hydride or, where that was searched, its lowest hydroxyl beside two trapped electrons, which are assumed not to move. It counts H's own three modes in each. A hydride can in fact hop, which may raise it by several decades where the (+1/−1) level is in the gap, while a lower form at −1 would lower it. For H⁺ in crystalline In₂O₃, HSE06's diffusivity at 450 °C was 6 times the measured one, within our bar of 30 times, but its activation energy was 44% (0.21 eV) too high, which misses our bar of 25%. In amorphous InGaZnO₄, HSE06's diffusivity (a geometric mean of eight cells) was off from four measured ones by a factor of 12 (from the logarithms' root mean square), within the bar of 30, being about 12 times too low at 100 °C and 19 times too high at 400. Its activation energy was 54% (0.44 eV) over the slope through those four, which misses the bar of 25%, and the other methods' were 46 to 68% over. The search was widened after the first comparison, in which HSE06 had a factor of 14 and 61%. The four are from one study, by way of a later paper's figure, of films rich in H whose ratio we took to be 1:1:1, and don't lie on one line: deuterium's slope up to 200 °C is 0.89 eV, and H's from 300 °C is 1.29. In crystalline ZnO, where we set no bar as measured slopes disagree, HSE06's diffusivity at 300 °C was about 85 times two measured ones, which traps may lower. Models of films' anneals and transistors' drift that were built on like calculations have missed their tests against measurements."}], "members": [{"member": "In:Ga:Mg = 1:1:1, in cells of 154 atoms, cooled at 30 K/ps", "note": "6 cells have it, and the standard error is about 0.8.", "r²SCAN": -13.1, "HSE06": -13.3, "DD-PBE0": -17.9, "HISS": -15.6, "HSE06, relaxed": -13.5}, {"member": "In:Ga:Zn = 1:1:1, in cells of 168 atoms, cooled at 10 K/ps", "note": "8 cells have it, and the standard error is about 0.5.", "r²SCAN": -12.0, "HSE06": -12.5, "DD-PBE0": -13.0, "HISS": -13.7, "HSE06, relaxed": -12.4}], "agreement": {"margin": 1.2, "all methods": {"on_each_member's_sign": {"agree": 2, "disagree": 0}, "on_each_pair's_order": {"agree": 0, "disagree": 0, "too_close_to_tell": 1}}, "HSE06 against r²SCAN": {"on_each_member's_sign": {"agree": 2, "disagree": 0}, "on_each_pair's_order": {"agree": 0, "disagree": 0, "too_close_to_tell": 1}, "mean_difference": -0.35, "mean_absolute_difference_as_percent_of_the_mean_size": 2.8, "mean_absolute_difference_in_changes_between_members_as_percent_of_their_mean_size": null}, "DD-PBE0 against r²SCAN": {"on_each_member's_sign": {"agree": 2, "disagree": 0}, "on_each_pair's_order": {"agree": 0, "disagree": 0, "too_close_to_tell": 1}, "mean_difference": -2.9, "mean_absolute_difference_as_percent_of_the_mean_size": 23.1, "mean_absolute_difference_in_changes_between_members_as_percent_of_their_mean_size": null}, "HISS against r²SCAN": {"on_each_member's_sign": {"agree": 2, "disagree": 0}, "on_each_pair's_order": {"agree": 0, "disagree": 0, "too_close_to_tell": 1}, "mean_difference": -2.1, "mean_absolute_difference_as_percent_of_the_mean_size": 16.7, "mean_absolute_difference_in_changes_between_members_as_percent_of_their_mean_size": null}, "HSE06, relaxed against r²SCAN": {"on_each_member's_sign": {"agree": 2, "disagree": 0}, "on_each_pair's_order": {"agree": 0, "disagree": 0, "too_close_to_tell": 1}, "mean_difference": -0.4, "mean_absolute_difference_as_percent_of_the_mean_size": 3.2, "mean_absolute_difference_in_changes_between_members_as_percent_of_their_mean_size": null}}}]}